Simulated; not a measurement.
{"formula": "DyNbO4", "space_group": "C2/c", "property": "Bader charges", "method": {"name": "r²SCAN, with Bader's analysis of the density", "program": "our DFT code", "known_error": "In our tests on ten compounds of lanthanides with 4f in the core, our DFT code's charge on the lanthanide was 0.03 to 0.08 e higher than VASP's, and no other element's differed by more."}, "notes": ["Sites are numbered by element in the order of the structure's list, and are given only where an element's atoms differ by 0.05 e or more.", "A Bader charge is not an oxidation state: in a salt it's usually smaller, and in an alloy it also counts how the atoms share the space.", "Our own script averages the atoms' charges, and gives any maximum of the density on a bond between two like atoms of a non-metal or metalloid to those atoms.", "The remaining notes are on the crystal's structure and ground state.", "Dy is calculated as trivalent, with its 4f electrons held in the core, so their moment and levels are left out. Its PAW file is pslibrary's, regenerated with an added f projector that was set by agreement with VASP.", "The gap in r²SCAN is usually too narrow, but the 4f levels that are left out, above all Pr's and Tb's, can really lie inside a wide gap, and make the real one narrower still."], "values": {"mean_charges_e": {"Dy": 2.27, "Nb": 2.8, "O": -1.27}, "charges_of_unlike_sites_e": {"O1": -1.24, "O2": -1.3}, "mean_basin_volumes_Å3": {"Dy": 12.7, "Nb": 9.6, "O": 12.8}}, "structure": {"cell": {"a": 7.08, "b": 10.964, "c": 5.09, "beta": 131.88}, "sites": [["Dy", "4e", 0, 0.1283, 0.25], ["Nb", "4e", 0, 0.6084, 0.25], ["O", "8f", 0.1606, 0.2893, 0.6616], ["O", "8f", 0.2475, 0.4676, 0.2017]], "relaxed_in": "r²SCAN", "starting_structure": "a calculated one from the Materials Project"}, "ground_state": {"method": "r²SCAN", "program": "our DFT code", "energy_above_hull_meV_per_atom": 0, "magnetic_order_without_4f_moments": "none"}, "run_times": {"this_property": ["Our DFT code, r²SCAN single point with Bader charges (12 atoms, 288 k-points): 25 s on 4 vCPUs (AMD EPYC)."]}}